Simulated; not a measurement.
{"formula": "Mg8NiPt2", "space_group": "Immm", "property": "orbital make-up of the electronic states", "method": {"name": "r²SCAN, with Löwdin's projections of the states", "program": "our DFT code", "known_error": "In our tests on 61 crystals, our DFT code and VASP agreed within 0.05 eV on a centre and 1 point on a share nine times in ten, but another choice of orbitals often changes a share by 10 to 60% of itself, and typically moves a centre by 0.1 eV, or by 0.3 for an early metal's d and 0.7 for a metal's p."}, "notes": ["Our DFT code projects the states on free atoms' orbitals, made orthogonal by Löwdin's method, and our own script averages over energy, so counts and shares are approximate.", "A shell's centre is the mean energy of the middle 80% of its filled states, over all its element's atoms, and its marks are the means around their 10% and 90% points. Its count includes its share of the bonds, so a formally empty shell has one too.", "Energies are from the Fermi level, and states are counted down to −12 eV. A shell may have gaps between its marks, so its centre is a mean and needn't be a level. Weight in a distant band can pull a mark far out, and the centre too.", "Densities of states are of both spins, and are converged to about 5%, except beside narrow peaks and in dips. Those at the Fermi level are averaged over about 0.1 eV, so beside a steep edge they take in its tail.", "These states are calculated without spin–orbit coupling, which would split Pt 5d."], "caution": "Some of these results are doubtful; see the notes after them.", "values": {"filled_shells": {"Ni 3d": {"electrons_per_atom": 9.1, "centre_eV": -1.42, "lower_mark_eV": -1.9, "upper_mark_eV": -0.9}, "Pt 5d": {"electrons_per_atom": 9.5, "centre_eV": -3.43, "lower_mark_eV": -4.2, "upper_mark_eV": -2.4}}, "states_at_the_fermi_level_per_eV_per_atom": 0.32, "mean_states_per_eV_per_atom_in_ranges_from_the_fermi_level": {"−1.5 to 0 eV": 0.66, "−0.3 to 0 eV": 0.38, "0 to 0.3 eV": 0.32, "0 to 1.5 eV": 0.3}, "shares_at_the_fermi_level_percent": {"Ni 3d": 14, "Pt 5d": 7, "the rest": 79}, "states_at_the_fermi_level_per_eV_per_atom_of_its_element": {"Ni 3d": 0.48, "Pt 5d": 0.12}}, "structure": {"cell": {"a": 4.381, "b": 7.406, "c": 12.117}, "sites": [["Mg", "4g", 0, 0.3138, 0], ["Mg", "4i", 0, 0, 0.1391], ["Mg", "8l", 0, 0.2187, 0.343], ["Ni", "2b", 0, 0.5, 0.5], ["Pt", "4j", 0.5, 0, 0.3037]], "relaxed_in": "r²SCAN", "starting_structure": "a calculated one from the Alexandria database"}, "ground_state": {"method": "r²SCAN", "program": "our DFT code", "energy_above_hull_meV_per_atom": 64, "magnetic_order": "none"}, "notes_on_the_results": {"notes": ["Within 1.5 eV of the Fermi level the density of states, per eV and atom and averaged over about 0.1 eV, is highest (1.79) at −1.40 eV. It stays above half of that from −1.68 to −1.23 eV, which reaches beyond those 1.5 eV. Within 1.5 eV of the Fermi level it is lowest (0.19) at the upper end of that range.", "The rest of the states lies in shells that aren't named, such as most elements' outer s, or in no orbital, as between the atoms. At the Fermi level it is so large that the named shells are a poor description. Most metals' empty p shells aren't projected on, so their neighbours' counts and shares take in part of that weight."]}, "run_times": {"this_property": ["Our DFT code, r²SCAN single point with density of states (11 atoms, 9×9×9 k-mesh, 16×16×16 k-mesh for the density of states): 1.8 min on 16 vCPUs (Intel Xeon)."]}}